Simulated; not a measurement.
{"step": "ZrCp2Cl2* → Zr(cyclo[CCHCHCHCH])CpCl2* + H*", "abbreviations": {"Cp": "cyclopentadienyl, C5H5"}, "face": "ZrSi₂(021)", "about": "Part of a network of reactions for the thermal atomic layer deposition of ZrSi2 on itself. The slab was cut from the crystal at rev-vdW-DF2's lattice (a = 3.698, b = 14.789, c = 3.674 Å), and is 8.9 Å thick, with its lowest 56% of atoms held and Si outermost. In rev-vdW-DF2 it had the lowest surface energy, by only 2.8%, of 36 endings of 9 low-index faces that aren't polar, each in its smallest cell, at chemical potentials midway between those of the film's equilibria with its two neighbouring solids. In rev-vdW-DF2's tests of this slab with Cl, CO and an adatom, a finer k-mesh than the energies' moved an energy of adsorption by up to 0.02 eV (1.3%), a wider cell (where the site was the same) by 0.03 eV (2.3%), and more held layers by 0.10 eV (7.1%), where the percentages are of those energies' mean size. By rev-vdW-DF2's static energies this ending would take up more Si even at the film's Si-poor limit, so a lone fragment here binds to a face that would probably be partly covered.", "method": "Plane-wave PAW DFT in our DFT code. rev-vdW-DF2 made the structures and vibrations, from starts that learned potentials proposed, and r²SCAN+rVV10, optB88-vdW and RPBE are single points on those structures. optB88-vdW is close kin to rev-vdW-DF2, so their agreement shows little, and RPBE has no dispersion, so it binds large fragments too weakly. A star marks what is adsorbed. Each fragment is alone in its cell on a clean face, where a film that grows is crowded and rough. Energies are electronic, with no zero-point energy unless they say so. The slab is Zr30Si60, with its lowest 50 atoms held, in a cell of 1.53 nm² by 30 Å, with a dipole correction. Its k-mesh is 2×2 shifted for structures and 2×2 shifted for energies, which are extrapolated from a Gaussian smearing of 0.2 eV. Each energy had a search for lower electronic states. rev-vdW-DF2's also tested for a magnet, and the other methods have spin only where it found one. Wavenumbers are with the slab held still, so by the reduced mass the stretch of a bond to one of its atoms is too low, by up to about half where that atom is much the lighter. Reactants and products are each at their lowest found, and apart, from runs that aren't among those timed here. For a metal complex that any cycle doses, a whole silane, H2, O2, O3 and N2O, that is only among the forms in which it lands from the gas. Free molecules and solids were relaxed in rev-vdW-DF2 too, in cells and meshes of their own, and each method has one cutoff for them and the slab. Atoms count as bonded within 1.22 times the sum of their covalent radii plus 0.1 Å, and hollows of different stacking aren't told apart.", "search": "The learned potential PET-MAD began 18 scans and 40 guesses with the bonds half made, and refined the lowest, which it also tried at 24 other places. Another learned potential climbed from 32 copies of the lowest tops. A second search began from a low pose of ZrCp2Cl2* that DFT had relaxed, and DFT also tried pulling that apart. DFT tried 4 of the lowest paths, and a lower one may exist. Moves between sites and conformers are taken to be faster than the step. One calculator jumped between all these structures, which is the likely cause of any warning on its trajectory's energy.", "known_errors": ["Against 15 barriers of small molecules on Ru, Rh, Ir and NiAl, derived from measurements (three are those of functionals that match molecular beams, one of them RPBE), the mean absolute error was 0.41 eV (46% of the mean size) in rev-vdW-DF2, 0.50 (55%) in r²SCAN+rVV10, 0.35 (39%) in optB88-vdW and 0.16 (18%) in RPBE. On average rev-vdW-DF2 put the 7 from the gas 0.56 eV (77%) too low, the 5 splittings on the surface 0.29 eV (31%) too low and the 3 recombinations 0.28 eV (22%) too high. In rev-vdW-DF2, 29 differences between them of over 0.2 eV (0.87 on average) were 58% off, and 86% had the right sign. So rev-vdW-DF2 missed our pass mark (0.2 eV and 25%, with differences under 50% off and 85% right in sign). RPBE met it. Trends between faces are barely tested. No measured case had a halogen, a precursor or a large ligand, or was on Mo or a silicide.", "In all 26 whole reactions that were checked against tabulated enthalpies (of metal halides, carbonyls and RuO₄), all four methods put the way from the gaseous precursor to the film too far uphill, by a mean 1.6 to 1.9 eV a molecule (47% to 57% of the mean size). Their spread doesn't show this error, and how it's shared among the steps is unknown.", "A random 162 steps were searched again on PET-MAD alone, about three times as hard and from another seed. In rev-vdW-DF2 its top was over 0.1 eV lower (about 14% of a typical barrier) in 24, and that much higher in 11. Only 10 of the lower ones were converged saddles that lead to the products, and those were at most 0.5 eV lower.", "As a test of the program alone, VASP made r²SCAN+rVV10 single points on the same structures for 1099 steps of smaller fragments without spin. Its barriers differed from our DFT code's by a mean 0.004 eV (0.6% of their mean size), and by at most 0.03."], "outcome": "The top is a saddle that was converged on DFT's forces, with a negative curvature along its mode. DFT relaxations from its two sides gave the structures before and after it. Those could stop at 0.05 eV/Å, so either may be a shelf and no true minimum.", "top_above_the_reactants_eV": {"rev-vdW-DF2": 1.11, "r²SCAN+rVV10": 1.17, "optB88-vdW": 1.2, "RPBE": 1.25, "range": "0.14 eV, 12% of their mean size (0.09 eV without RPBE)"}, "top_above_the_free_molecule_eV": {"rev-vdW-DF2": 0.01, "r²SCAN+rVV10": 0.08, "optB88-vdW": 0.0, "RPBE": 2.01, "range": "2.01 eV, 383% of their mean size (0.08 eV without RPBE)", "signs": "too near zero to tell"}, "reaction_energy_eV": {"rev-vdW-DF2": -0.93, "r²SCAN+rVV10": -1.09, "optB88-vdW": -0.86, "RPBE": -0.77, "range": "0.32 eV, 35% of their mean size (0.23 eV without RPBE)", "signs": "agree"}, "rates": {"about": "By transition-state theory, at kT/h over the highest in free energy of the top and the two sides, with no tunnelling, diffusion or count of equivalent paths. Where two fragments meet, a constant is per site, and is to be multiplied by both coverages. The adsorbate's atoms vibrate harmonically on a rigid slab, with imaginary modes and those under 50 cm⁻¹ raised to that, which understates the entropy of what is loosely bound.", "°C": [200, 300, 400], "forward": {"rev-vdW-DF2_zero_point_change_to_the_top_eV": -0.19, "rev-vdW-DF2_prefactor_over_the_top_at_300_°C_per_s": "1.8e+12", "log10_rate_constant_per_s": {"rev-vdW-DF2": [2.4, 4.2, 5.4], "r²SCAN+rVV10": [1.7, 3.6, 4.9], "optB88-vdW": [1.4, 3.3, 4.7], "RPBE": [0.9, 2.9, 4.3], "range": [1.5, 1.3, 1.1], "range_without_RPBE": [1.0, 0.9, 0.7]}}, "backward": {"rev-vdW-DF2_zero_point_change_to_the_top_eV": -0.07, "rev-vdW-DF2_prefactor_over_the_top_at_300_°C_per_s": "5.1e+12", "log10_rate_constant_per_s": {"rev-vdW-DF2": [-8.4, -4.7, -2.0], "r²SCAN+rVV10": [-10.7, -6.6, -3.7], "optB88-vdW": [-8.6, -4.9, -2.2], "RPBE": [-8.1, -4.5, -1.9], "range": [2.6, 2.1, 1.8], "range_without_RPBE": [2.3, 1.9, 1.7]}}, "from_the_gas": {"about": "Of an ideal gas that is trapped at every collision, and then either leaves or takes this step, on 15 sites a nm².", "collisions_per_site_and_s_at_10_Pa": [4700.0, 4300.0, 4000.0], "log10_chance_per_collision": {"rev-vdW-DF2": [-4.7, -4.8, -4.8], "r²SCAN+rVV10": [-5.4, -5.4, -5.3], "optB88-vdW": [-4.6, -4.7, -4.7], "RPBE": [-26.0, -22.4, -19.8], "range": [21.4, 17.7, 15.1], "range_without_RPBE": [0.8, 0.7, 0.6]}}}, "in_rev-vdW-DF2": {"apart": {"ZrCp2Cl2*": "Zr to 1 Si; Cl to 1 Zr (×2)", "Zr(cyclo[CCHCHCHCH])CpCl2*": "C to 1 Si and 1 Zr; Cl to 1 Zr (×2)", "H*": "H to 1 Si and 1 Zr"}, "along_the_path": {"before": {"eV_against_the_top_on_the_structures_mesh": 0.0, "parting_C12–H13_Å": 1.26, "bonded": "C to 1 Si and 1 Zr; H to 1 Zr; Cl to 1 Zr (×2)"}, "top": {"eV_against_the_top_on_the_structures_mesh": 0.0, "parting_C12–H13_Å": 1.31, "bonded": "C to 1 Si and 1 Zr; H to 1 Zr; Cl to 1 Zr (×2)"}, "after": {"eV_against_the_top_on_the_structures_mesh": -1.5, "parting_C12–H13_Å": 2.94, "bonded": "C to 1 Si and 1 Zr; H to 1 Si and 2 Zr; Cl to 1 Zr (×2)"}}, "at_the_top": {"bonds_to_the_slab_Å": {"C12–Si(s)": [2.02], "C12–Zr(s)": [2.7], "H13–Zr(s)": [1.99], "Cl22–Zr(s)": [2.85], "Cl23–Zr(s)": [2.9]}, "own_bonds_Å": {"Zr1–C2": 2.5, "Zr1–C4": 2.48, "C2–C4": 1.42, "Zr1–C6": 2.49, "C4–C6": 1.42, "Zr1–C8": 2.57, "C6–C8": 1.43, "Zr1–C10": 2.57, "C2–C10": 1.43, "C8–C10": 1.41, "Zr1–C12": 2.65, "C12–H13": 1.31, "Zr1–C14": 2.41, "C12–C14": 1.5, "Zr1–C16": 2.47, "C14–C16": 1.41, "Zr1–C18": 2.49, "C16–C18": 1.42, "Zr1–C20": 2.49, "C12–C20": 1.49, "C18–C20": 1.41, "Zr1–Cl22": 2.5, "Zr1–Cl23": 2.52}, "bader_charge_e": -0.98, "bader_charges_e": {"Zr1": 1.97, "C2": -0.17, "C4": -0.15, "C6": -0.17, "C8": -0.12, "C10": -0.12, "C12": -0.68, "C14": -0.19, "C16": -0.13, "C18": -0.14, "C20": -0.19, "Cl22": -0.69, "Cl23": -0.68}, "work_function_eV": {"clean": 4.93, "with_it": 3.72}, "d_band_centre_of_the_bonded_atoms_when_clean_eV": 1.29, "largest_move_of_a_slab_atom_Å": 0.14, "wavenumbers_cm-1": "46i 36 42 47 70 83 92 100 133 141 163 173 197 232 253 269 278 288 310 321 341 419 565 597 601 620 738 778 785 790 793 807 817 829 830 833 844 880 884 902 952 1000 1010 1025 1049 1053 1057 1079 1092 1120 1233 1251 1323 1357 1358 1383 1395 1422 1435 1464 3099 3106 3119 3128 3132 3132 3149 3152 3162", "structure_Å": "Zr1 0.00 0.00 2.91; C2 0.53 -1.30 4.98; H3 1.52 -1.74 5.06; C4 0.16 0.01 5.39; H5 0.81 0.74 5.86; C6 -1.22 0.19 5.08; H7 -1.80 1.09 5.26; C8 -1.71 -1.03 4.53; H9 -2.72 -1.21 4.18; C10 -0.64 -1.94 4.47; H11 -0.68 -2.95 4.06; C12 1.03 1.62 1.08; H13 1.45 2.77 0.63; C14 0.14 2.27 2.11; H15 -0.74 2.85 1.85; C16 0.82 2.28 3.34; H17 0.48 2.79 4.24; C18 1.98 1.47 3.24; H19 2.67 1.24 4.05; C20 2.07 0.97 1.93; H21 2.85 0.31 1.54; Cl22 0.78 -2.03 1.67; Cl23 -2.20 0.32 1.74; Zr(s) 2.25 2.49 -1.16; Si(s) 0.36 0.58 -0.51; Zr(s) 0.42 -2.25 -1.15; Zr(s) -2.34 0.21 -1.15"}}, "notes": ["Whatever has over nine atoms other than H is in a wider cell than the rest. Each energy is taken against its own cell's clean slab.", "In RPBE the reactant lies above the free molecule at this structure, so that method's rates here mean little."], "run_times": ["a search for a fragment's poses with the learned potential PET-MAD (113 atoms): 1,289 s on 16 vCPUs (Intel Xeon).", "a search for a step's saddles with the learned potential PET-MAD, 2 runs (113 atoms): 655 to 1,164 s each on 16 vCPUs (AMD EPYC).", "rev-vdW-DF2 search for a saddle and its ends in our DFT code, with the learned potential PET-MAD choosing the steps, 4 runs (113 atoms): 1,270 to 10,120 s each on 16 vCPUs (AMD EPYC, Intel Xeon).", "rev-vdW-DF2 relaxation of a slab in our DFT code (90 atoms): 52 s on 16 vCPUs (AMD EPYC).", "rev-vdW-DF2 single point on a slab in our DFT code, with a search for lower electronic states, 3 runs (90 to 113 atoms): 37 to 520 s each on 16 vCPUs (AMD EPYC, Intel Xeon).", "r²SCAN+rVV10 single point on a slab in our DFT code, with a search for lower electronic states, 2 runs (90 to 113 atoms): 135 to 193 s each on 16 vCPUs (AMD EPYC, Intel Xeon).", "optB88-vdW single point on a slab in our DFT code, with a search for lower electronic states, 2 runs (90 to 113 atoms): 34 to 37 s each on 16 vCPUs (AMD EPYC).", "RPBE single point on a slab in our DFT code, with a search for lower electronic states, 2 runs (90 to 113 atoms): 56 to 89 s each on 16 vCPUs (Intel Xeon).", "searches for saddles and their ends with a learned potential, and not DFT (113 atoms): 24 s on one shared H100.", "rev-vdW-DF2 force constants of an adsorbate by finite differences in our DFT code, 4 runs (113 atoms): 569 to 967 s each on 16 vCPUs (AMD EPYC, Intel Xeon)."]}